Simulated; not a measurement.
{"formula": "C14H10CuN4O6S2", "space_group": "P-1", "property": "electric field gradients and quadrupole couplings", "method": {"name": "r²SCAN+rVV10", "program": "dft", "known_error": "In our tests on 74 crystals, none a known magnet or with a U, 83 quadrupole couplings lay typically 10% from the measured ones, but small ones can be far off, and in four salts with nearly degenerate d orbitals Fe's Mössbauer splittings were mostly 1.6 to 3 times too large."}, "notes": ["The gradients are for atoms at rest. Vzz is the tensor's principal value of largest size. A coupling is the size of eQVzz/h, for the isotope's tabulated quadrupole moment Q (Stone, IAEA, INDC(NDS)-0833, 2021). A site's number counts its element's sites in the structure's order.", "The gradients are those of the magnetic state, whose order, uneven filling of the orbitals or slight distortion can give a site a gradient or an asymmetry that the structure's symmetry forbids. Where it makes a site's atoms differ, the largest is given. An NQR line leaves out the hyperfine field of that order, which would split it.", "Our tests had no ²H, and no ¹⁴N in a molecule. Where water or a CH₃, NH₃ or NH₄ group turns, a measured coupling is an average, and can be far smaller.", "The remaining notes are on the crystal's structure and ground state.", "r²SCAN binds monovalent Cu in oxides too weakly against divalent Cu and the metal, by about 0.1 eV for each Cu atom in our test against measurement. So it makes Cu₂O unstable against CuO and Cu, though the real one is stable.", "Without a U, the gap in r²SCAN+rVV10 of a compound with moments on an open d shell can be several times too narrow.", "r²SCAN+rVV10 can choose the wrong magnetic order, or give one to a crystal that really has none."], "structure": {"cell": {"a": 8.873, "b": 9.07, "c": 11.039, "alpha": 88.98, "beta": 70.5, "gamma": 78.76}, "sites": [["Cu", "2i", 0.0727, 0.2172, 0.0269], ["C", "2i", 0.1332, 0.0294, 0.2209], ["C", "2i", 0.1754, 0.8615, 0.3913], ["C", "2i", 0.1771, 0.6977, 0.0691], ["C", "2i", 0.2156, 0.5081, 0.2349], ["C", "2i", 0.2375, 0.9587, 0.2961], ["C", "2i", 0.2649, 0.7948, 0.469], ["C", "2i", 0.2721, 0.61, 0.1443], ["C", "2i", 0.3153, 0.4279, 0.2998], ["C", "2i", 0.3926, 0.9837, 0.2781], ["C", "2i", 0.4214, 0.8215, 0.4494], ["C", "2i", 0.4319, 0.6302, 0.1194], ["C", "2i", 0.4671, 0.453, 0.8184], ["C", "2i", 0.4843, 0.9147, 0.3532], ["C", "2i", 0.4742, 0.4449, 0.2735], ["O", "2i", 0.006, 0.001, 0.7491], ["O", "2i", 0.0349, 0.6757, 0.085], ["O", "2i", 0.0646, 0.6396, 0.8268], ["O", "2i", 0.1711, 0.0466, 0.8985], ["O", "2i", 0.1927, 0.1153, 0.1334], ["O", "2i", 0.2479, 0.7864, 0.9927], ["N", "2i", 0.0422, 0.6993, 0.5549], ["N", "2i", 0.1827, 0.7061, 0.5599], ["N", "2i", 0.2917, 0.3255, 0.9447], ["N", "2i", 0.3124, 0.4239, 0.8593], ["H", "2i", 0.1165, 0.6755, 0.7421], ["H", "2i", 0.0938, 0.4878, 0.2537], ["H", "2i", 0.1053, 0.0307, 0.8446], ["H", "2i", 0.1448, 0.555, 0.8415], ["H", "2i", 0.1951, 0.9489, 0.9364], ["H", "2i", 0.2653, 0.3496, 0.3698], ["H", "2i", 0.4437, 0.0573, 0.2037], ["H", "2i", 0.3936, 0.0654, 0.666], ["H", "2i", 0.446, 0.6181, 0.6795], ["H", "2i", 0.4914, 0.7689, 0.508], ["S", "2i", 0.0056, 0.1969, 0.5613], ["S", "2i", 0.4601, 0.2569, 0.9843]], "relaxed_in": "r²SCAN+rVV10", "starting_structure": "a measured one from the Crystallography Open Database"}, "values": {"sites": {"Cu": {"Vzz_1e21_V_per_m2": -15.8, "asymmetry": 0.48, "Vzz_axis": "at 87° to its shortest bond (to O)", "isotope": "63Cu", "quadrupole_coupling_size_MHz": 84.3, "highest_NQR_line_MHz": 43.7}, "C1": {"Vzz_1e21_V_per_m2": 3.48, "asymmetry": 0.36}, "C2": {"Vzz_1e21_V_per_m2": -2.34, "asymmetry": 0.52}, "C3": {"Vzz_1e21_V_per_m2": 3.46, "asymmetry": 0.35}, "C4": {"Vzz_1e21_V_per_m2": 3.94, "asymmetry": 0.22}, "C5": {"Vzz_1e21_V_per_m2": 1.87, "asymmetry": 0.56}, "C6": {"Vzz_1e21_V_per_m2": -2.06, "asymmetry": 0.44}, "C7": {"Vzz_1e21_V_per_m2": 1.8, "asymmetry": 0.65}, "C8": {"Vzz_1e21_V_per_m2": 2.91, "asymmetry": 0.06}, "C9": {"Vzz_1e21_V_per_m2": 3.56, "asymmetry": 0.08}, "C10": {"Vzz_1e21_V_per_m2": 2.95, "asymmetry": 0.29}, "C11": {"Vzz_1e21_V_per_m2": -2.36, "asymmetry": 0.67}, "C12": {"Vzz_1e21_V_per_m2": -2.07, "asymmetry": 0.38}, "C13": {"Vzz_1e21_V_per_m2": 3.05, "asymmetry": 0.12}, "C14": {"Vzz_1e21_V_per_m2": 3.0, "asymmetry": 0.29}, "O1": {"Vzz_1e21_V_per_m2": -12.2, "asymmetry": 0.54, "isotope": "17O", "quadrupole_coupling_size_MHz": 7.58, "highest_NQR_line_MHz": 2.16}, "O2": {"Vzz_1e21_V_per_m2": 10.0, "asymmetry": 0.73, "isotope": "17O", "quadrupole_coupling_size_MHz": 6.2, "highest_NQR_line_MHz": 1.72}, "O3": {"Vzz_1e21_V_per_m2": -14.1, "asymmetry": 0.56, "isotope": "17O", "quadrupole_coupling_size_MHz": 8.74, "highest_NQR_line_MHz": 2.48}, "O4": {"Vzz_1e21_V_per_m2": -11.2, "asymmetry": 0.64, "isotope": "17O", "quadrupole_coupling_size_MHz": 6.95, "highest_NQR_line_MHz": 1.95}, "O5": {"Vzz_1e21_V_per_m2": 10.4, "asymmetry": 0.73, "isotope": "17O", "quadrupole_coupling_size_MHz": 6.43, "highest_NQR_line_MHz": 1.78}, "O6": {"Vzz_1e21_V_per_m2": -12.1, "asymmetry": 0.59, "isotope": "17O", "quadrupole_coupling_size_MHz": 7.5, "highest_NQR_line_MHz": 2.13}, "N1": {"Vzz_1e21_V_per_m2": -9.23, "asymmetry": 0.24, "isotope": "14N", "quadrupole_coupling_size_MHz": 4.56, "highest_NQR_line_MHz": 3.69}, "N2": {"Vzz_1e21_V_per_m2": -8.88, "asymmetry": 0.11, "isotope": "14N", "quadrupole_coupling_size_MHz": 4.39, "highest_NQR_line_MHz": 3.41}, "N3": {"Vzz_1e21_V_per_m2": -8.09, "asymmetry": 0.36, "isotope": "14N", "quadrupole_coupling_size_MHz": 4.0, "highest_NQR_line_MHz": 3.36}, "N4": {"Vzz_1e21_V_per_m2": -8.8, "asymmetry": 0.13, "isotope": "14N", "quadrupole_coupling_size_MHz": 4.35, "highest_NQR_line_MHz": 3.41}, "H1": {"Vzz_1e21_V_per_m2": 3.64, "asymmetry": 0.12, "isotope": "2H", "quadrupole_coupling_size_MHz": 0.251, "highest_NQR_line_MHz": 0.196}, "H2": {"Vzz_1e21_V_per_m2": 2.78, "asymmetry": 0.03, "isotope": "2H", "quadrupole_coupling_size_MHz": 0.192, "highest_NQR_line_MHz": 0.146}, "H3": {"Vzz_1e21_V_per_m2": 2.98, "asymmetry": 0.11, "isotope": "2H", "quadrupole_coupling_size_MHz": 0.206, "highest_NQR_line_MHz": 0.16}, "H4": {"Vzz_1e21_V_per_m2": 3.02, "asymmetry": 0.16, "isotope": "2H", "quadrupole_coupling_size_MHz": 0.209, "highest_NQR_line_MHz": 0.165}, "H5": {"Vzz_1e21_V_per_m2": 3.01, "asymmetry": 0.11, "isotope": "2H", "quadrupole_coupling_size_MHz": 0.208, "highest_NQR_line_MHz": 0.162}, "H6": {"Vzz_1e21_V_per_m2": 2.91, "asymmetry": 0.06, "isotope": "2H", "quadrupole_coupling_size_MHz": 0.201, "highest_NQR_line_MHz": 0.154}, "H7": {"Vzz_1e21_V_per_m2": 2.85, "asymmetry": 0.04, "isotope": "2H", "quadrupole_coupling_size_MHz": 0.197, "highest_NQR_line_MHz": 0.149}, "H8": {"Vzz_1e21_V_per_m2": 2.85, "asymmetry": 0.06, "isotope": "2H", "quadrupole_coupling_size_MHz": 0.197, "highest_NQR_line_MHz": 0.151}, "H9": {"Vzz_1e21_V_per_m2": 2.88, "asymmetry": 0.06, "isotope": "2H", "quadrupole_coupling_size_MHz": 0.199, "highest_NQR_line_MHz": 0.152}, "H10": {"Vzz_1e21_V_per_m2": 2.92, "asymmetry": 0.06, "isotope": "2H", "quadrupole_coupling_size_MHz": 0.202, "highest_NQR_line_MHz": 0.154}, "S1": {"Vzz_1e21_V_per_m2": 19.0, "asymmetry": 0.48, "isotope": "33S", "quadrupole_coupling_size_MHz": 31.9, "highest_NQR_line_MHz": 16.6}, "S2": {"Vzz_1e21_V_per_m2": 19.6, "asymmetry": 0.45, "isotope": "33S", "quadrupole_coupling_size_MHz": 32.9, "highest_NQR_line_MHz": 17.0}}}, "ground_state": {"method": "r²SCAN+rVV10", "program": "dft", "energy_above_hull_meV_per_atom": 263, "magnetic_order": "antiferromagnetic"}, "notes_on_the_results": {"notes": ["By Löwdin's projections, Cu's d orbitals hold 9.26 electrons, and dxy + dx²−y² − (dxz + dyz)/2 − dz² is −0.63, with z along the axis of Vzz. These counts move charge from anions to cations, so they compare only between sites with like neighbours, and to about 0.03 electron. A positive imbalance makes Vzz more positive, but uneven p orbitals, which aren't counted, often outweigh it.", "The remaining notes are on the crystal's structure and ground state.", "Its volume ends 7% smaller than in the measured structure from which it began. The calculation leaves out thermal and zero-point expansion."]}, "run_times": {"this_property": ["r²SCAN+rVV10 single point with electric field gradients (74 atoms, 48 k-points, spin-polarised): 3.7 min on 16 vCPUs (AMD EPYC).", "r²SCAN+rVV10 single point (74 atoms, 48 k-points, spin-polarised): 5.0 min on 16 vCPUs (AMD EPYC).", "Together these used 2.3 vCPU-hours."]}}